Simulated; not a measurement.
{"series": "Loss of X from LaX3 as a radical, in the gas", "what_changes": "the ligand X", "about": "These values are gathered from the members' own records, and the series may have further members that aren't given here. A pair of members is compared in the methods that have both. The methods disagree on it if two put it in opposite orders, each by more than any stated margin, and it's otherwise too close to tell if one is within that margin. Signs are counted likewise. A percentage is null where the mean size is within the margin. Agreement between methods doesn't show that they're right.", "quantities": [{"quantity": "the reaction's enthalpy at 298 K, in kJ/mol", "methods_and_checks": ["Single points, in Gaussian bases, on PBE0-D3(BJ) structures, with shared vibrational and spin–orbit terms. CCSD(T) is in a triple-zeta basis, with MP2's correction to quadruple zeta. A member may never have been made. The check that follows covers only the members that are marked as within it. On 30 measured transition metals' bond enthalpies (nearly all to F, Cl or methyl, and none of them to Zr or Hf), ωB97M-V is off by a mean of 18 kJ/mol (4.8%), and passes the marks that were set beforehand."]}, {"quantity": "the length of the bond that breaks, in Å", "methods_and_checks": ["Relaxed in PBE0-D3(BJ), in the DFT code. On 33 measured gas-phase bond lengths, PBE0-D3(BJ) is off by a mean of 0.009 Å (0.5%), and passes the marks that were set beforehand."], "members": [{"member": "LaH3 (X = H)", "PBE0-D3(BJ)": 2.088}, {"member": "LaMe3 (X = Me)", "PBE0-D3(BJ)": 2.46}, {"member": "LaEt3 (X = Et)", "PBE0-D3(BJ)": 2.468}, {"member": "La(nPr)3 (X = nPr, propyl)", "PBE0-D3(BJ)": 2.472}, {"member": "La(iPr)3 (X = iPr, isopropyl)", "PBE0-D3(BJ)": 2.461}, {"member": "La(iBu)3 (X = iBu, isobutyl)", "PBE0-D3(BJ)": 2.474}, {"member": "La(tBu)3 (X = tBu, tert-butyl)", "PBE0-D3(BJ)": 2.463}, {"member": "La(vinyl)3 (X = vinyl, vinyl)", "PBE0-D3(BJ)": 2.447}, {"member": "LaPh3 (X = Ph)", "PBE0-D3(BJ)": 2.446}, {"member": "La(SiH3)3 (X = SiH3, silyl)", "PBE0-D3(BJ)": 3.023}, {"member": "La(SiMe3)3 (X = SiMe3, trimethylsilyl)", "PBE0-D3(BJ)": 3.049}, {"member": "LaF3 (X = F)", "PBE0-D3(BJ)": 2.102}, {"member": "LaCl3 (X = Cl)", "PBE0-D3(BJ)": 2.573}, {"member": "LaBr3 (X = Br)", "PBE0-D3(BJ)": 2.726}, {"member": "LaI3 (X = I)", "PBE0-D3(BJ)": 2.948}, {"member": "La(NCO)3 (X = NCO, isocyanato)", "PBE0-D3(BJ)": 2.271}, {"member": "La(NH2)3 (X = NH2, amido)", "PBE0-D3(BJ)": 2.278}, {"member": "La(NHMe)3 (X = NHMe, methylamido)", "PBE0-D3(BJ)": 2.27}, {"member": "La(NHtBu)3 (X = NHtBu, tert-butylamido)", "PBE0-D3(BJ)": 2.284}, {"member": "La(NMe2)3 (X = NMe2, dimethylamido)", "PBE0-D3(BJ)": 2.275}, {"member": "La(NEtMe)3 (X = NEtMe, ethylmethylamido)", "PBE0-D3(BJ)": 2.285}, {"member": "La(NEt2)3 (X = NEt2, diethylamido)", "PBE0-D3(BJ)": 2.306}, {"member": "La(NiPr2)3 (X = NiPr2, diisopropylamido)", "PBE0-D3(BJ)": 2.326}, {"member": "La(hmds)3 (X = hmds, bis(trimethylsilyl)amido)", "PBE0-D3(BJ)": 2.337}, {"member": "La(OH)3 (X = OH, hydroxo)", "PBE0-D3(BJ)": 2.148}, {"member": "La(OMe)3 (X = OMe, methoxo)", "PBE0-D3(BJ)": 2.146}, {"member": "La(OEt)3 (X = OEt, ethoxo)", "PBE0-D3(BJ)": 2.146}, {"member": "La(OiPr)3 (X = OiPr, isopropoxo)", "PBE0-D3(BJ)": 2.142}, {"member": "La(OtBu)3 (X = OtBu, tert-butoxo)", "PBE0-D3(BJ)": 2.14}, {"member": "La(OSiMe3)3 (X = OSiMe3, trimethylsiloxo)", "PBE0-D3(BJ)": 2.152}, {"member": "La(SH)3 (X = SH, sulfanyl)", "PBE0-D3(BJ)": 2.685}, {"member": "La(SMe)3 (X = SMe, methanethiolato)", "PBE0-D3(BJ)": 2.665}]}]}